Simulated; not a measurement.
{"formula": "As2Se2S", "space_group": "C2/m", "property": "electronic permittivity and Born charges", "method": {"name": "HSE06 perturbation theory, with the ions held, on the structure from r²SCAN+rVV10", "program": "dft", "known_error": "In our tests of HSE06 on 19 crystals without moments, the electronic permittivity was typically 2% from the measured one, and at worst 35% too low."}, "notes": ["Those differ slightly, which adds to the error of any difference between the runs, and can by itself fail a check.", "The structure's stability wasn't tested in HSE06."], "caution": "Some of these results are doubtful; see the notes after them.", "values": {"electronic_permittivity": null, "refractive_index": null, "principal_refractive_indices": null, "birefringence": null, "reflectance_below_the_gap": null, "electronic_polarisability_Å3_per_formula_unit": null, "electronic_permittivity_tensor": null, "born_charges_e": null}, "structure": {"cell": {"a": 13.73, "b": 3.672, "c": 9.455, "beta": 95.85}, "sites": [["As", "4i", 0.1076, 0, 0.4223], ["As", "4i", 0.2938, 0, 0.8689], ["Se", "4i", 0.2672, 0, 0.3302], ["Se", "4i", 0.4758, 0, 0.7204], ["S", "4i", 0.1431, 0, 0.9568]], "relaxed_in": "r²SCAN+rVV10", "starting_structure": "a calculated one, made by putting other elements into a structure from the Materials Project or the Crystallography Open Database and relaxing it with the learned potential PET-OMat"}, "ground_state": {"method": "r²SCAN+rVV10", "program": "dft", "energy_above_hull_meV_per_atom": 36, "magnetic_order": "none"}, "notes_on_the_results": {"notes": ["The numbers that follow are only as calculated, and are too unsure to count as results. The response to a field didn't converge with the k-points of our usual mesh, nor with those of a finer one.", "Electronic permittivity ε∞, with the ions held: 16.42 along b, and from 8.28 to 13.36 in the plane of a and c, with a mean of 12.69. Well below the gap and above the vibrations, the mean gives a refractive index of 3.562, and the birefringence is 1.175.", "Born charges in e, as means over directions: As1 +2.50 (principal values +1.64, +2.63 and +3.22), As2 +5.08 (principal values +1.23, +6.16 and +7.83), Se1 −2.94 (principal values −4.14, −3.85 and −0.83), Se2 −1.56 (principal values −2.42, −1.84 and −0.41), S −3.08 (principal values −4.49, −3.54 and −1.21).", "Where the gap without exact exchange is narrow or closed, as it is here, HSE06's electronic permittivity can be far off.", "The remaining notes are on the crystal's structure and ground state.", "Another structure of this formula, one from our own calculations in space group P1, whose strongest bonds, judged by their lengths, form layers, lies 34 meV per atom below the crystal.", "At its size, the gap in r²SCAN+rVV10 is typically 20 to 40% too narrow, by our tests, and can be under half the real one."]}, "run_times": {"this_property": ["HSE06 single point (10 atoms, 40 k-points): 22 s on 16 vCPUs (AMD EPYC).", "HSE06 DFPT permittivity and Born charges with their ground state, 2 runs (10 atoms): 12 min (40 k-points) and 38 min (144 k-points) on 32 vCPUs (AMD EPYC).", "r²SCAN DFPT permittivity and Born charges with their ground state, 2 runs (10 atoms): 82 s (40 k-points) and 3.5 min (144 k-points) on 16 vCPUs (AMD EPYC).", "r²SCAN DFPT permittivity and Born charges with their ground state (10 atoms, 108 k-points, 525-point k-mesh for the density and further k-points of its own for the field's response): 2.8 min on 16 vCPUs (AMD EPYC).", "Together these used 29 vCPU-hours."]}}